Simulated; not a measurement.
{"material": "amorphous Zr₀.₇La₀.₃O₁.₁₃N₀.₄₈ on 4H-SiC", "family": "amorphous insulators on GaN and silicon carbide", "design": {"channel": "4H-SiC", "host": "Zr", "guest": "La", "share": 0.3, "nitrogen": 0.3}, "what": "one periodic stack of amorphous Zr₀.₇La₀.₃O₁.₁₃N₀.₄₈ and 4H-SiC(0001), with two interfaces", "formula": "La11Zr26C120H24N21O49Si120", "method": "Quenched from the melt with the learned potential PET-MAD, and partly relaxed in r²SCAN with the channel's inner planes held. The barriers use this stack's line-up, HSE06 edges for the channel, and dielectric-dependent PBE0 edges for the vibrating glass. The channel is two mirrored halves, whose backs are capped with hydrogen and face each other across a gap.", "check_against_measurements": {"summary": "Barriers for holes were compared with 18 photoemission values from three groups, mostly of simple oxides on GaN. A change of insulator within one group's values was 0.63 eV off, against 1.03 eV for predicting no change, but among the metal oxides alone it was hardly better than predicting no change. Barriers for electrons failed the same check (1.6 eV off, no better than no change), and oxynitrides, the interface's own dipole and the other properties are unchecked.", "properties": {"barrier for holes": {"bar": "missed, with an error in a change of 0.63 eV, where 0.5 was allowed and predicting no change gives 1.03", "least_change_taken_as_resolved": "0.65 eV"}}, "failed": {"barrier for electrons": "an error in a change of 1.63 eV, against a bar of 0.50 and 1.60 for predicting no change"}}, "known_limit": "Against 12 measured cases on GaN and SiC, ten of this method's conduction edges were within about 0.8 eV, as often high as low. MgO's was about 3 eV too low, and that of an oxide of Al and Ti 1.5 eV too high. So a change in the barrier for electrons between insulators was no better than predicting none.", "caveats": ["By our own rule, a cell is partly crystallised if its cations' strongest Bragg peak is over half a perfect crystal's. Glassy ones have 0.15 to 0.4 of it, and some lie between.", "The hybrid's gaps of these glasses can miss those of real films by about 2 eV either way. Silica's is 9.9 eV against a measured 8.9 (Afanas'ev and Stesmans, 2000), and MgO's barriers on GaN are 2.3 eV for holes and 0.1 for electrons, against a measured 1.2 and 2.8 (Supardan and colleagues, 2019)."], "quench_ps": 13.8, "partly_crystallised": false, "strongest_bragg_peak_of_the_cations": 0.349, "barriers_ev": {"electrons": -0.598, "holes": 1.336}, "r2scan_gap_at_one_k_point_ev": 1.085, "largest_force_left_ev_angstrom": 0.066, "structure_from_learned_potential": {"lattice_angstrom": [[9.228, 5.328, 0.0], [-9.228, 5.328, 0.0], [0.0, 0.0, 45.066]], "sites_fractional": [["Si", 0.998, 0.5087, 0.6087], ["Si", 0.1738, 0.8376, 0.6065], ["Si", 0.0076, 0.9998, 0.6093], ["Si", 0.1599, 0.3343, 0.6081], ["Si", 0.33, 0.6669, 0.6079], ["Si", 0.3301, 0.1707, 0.6084], ["Si", 0.499, 0.5062, 0.6093], ["Si", 0.6668, 0.8378, 0.6105], ["Si", 0.499, 0.0067, 0.6088], ["Si", 0.6579, 0.3355, 0.608], ["Si", 0.8326, 0.6723, 0.6063], ["Si", 0.8295, 0.1832, 0.6098], ["C", 0.1666, 0.668, 0.5932], ["C", 0.3358, 0.0075, 0.5936], ["C", 0.1654, 0.1703, 0.594], ["C", 0.3312, 0.5016, 0.5945], ["C", 0.4991, 0.8372, 0.5961], ["C", 0.4962, 0.3386, 0.5942], ["C", 0.6647, 0.6724, 0.5944], ["C", 0.8347, 0.0076, 0.5975], ["C", 0.6618, 0.171, 0.594], ["C", 0.8283, 0.5014, 0.5945], ["C", 0.0025, 0.8337, 0.5932], ["C", 0.9978, 0.3409, 0.5942], ["Si", 0.1664, 0.6661, 0.5519], ["Si", 0.3341, 0.0017, 0.5521], ["Si", 0.1663, 0.1672, 0.5524], ["Si", 0.3329, 0.4999, 0.5525], ["Si", 0.5001, 0.8341, 0.553], ["Si", 0.4992, 0.3343, 0.5524], ["Si", 0.666, 0.6679, 0.5524], ["Si", 0.8337, 0.0017, 0.5538], ["Si", 0.6658, 0.1673, 0.5523], ["Si", 0.8324, 0.4997, 0.5524], ["Si", 0.0006, 0.8336, 0.5519], ["Si", 0.9995, 0.3345, 0.5525], ["C", 0.1667, 0.5, 0.5384], ["C", 0.3333, 0.8333, 0.5384], ["C", 0.1667, 1.0, 0.5384], ["C", 0.3333, 0.3333, 0.5384], ["C", 0.5, 0.6667, 0.5384], ["C", 0.5, 0.1667, 0.5384], ["C", 0.6667, 0.5, 0.5384], ["C", 0.8333, 0.8333, 0.5384], ["C", 0.6667, 1.0, 0.5384], ["C", 0.8333, 0.3333, 0.5384], ["C", 0.0, 0.6667, 0.5384], ["C", 0.0, 0.1667, 0.5384], ["Si", 0.1667, 0.5, 0.4963], ["Si", 0.3333, 0.8333, 0.4963], ["Si", 0.1667, 1.0, 0.4963], ["Si", 0.3333, 0.3333, 0.4963], ["Si", 0.5, 0.6667, 0.4963], ["Si", 0.5, 0.1667, 0.4963], ["Si", 0.6667, 0.5, 0.4963], ["Si", 0.8333, 0.8333, 0.4963], ["Si", 0.6667, 1.0, 0.4963], ["Si", 0.8333, 0.3333, 0.4963], ["Si", 0.0, 0.6667, 0.4963], ["Si", 0.0, 0.1667, 0.4963], ["C", 0.1667, 0.6667, 0.4824], ["C", 0.3333, 0.0, 0.4824], ["C", 0.1667, 0.1667, 0.4824], ["C", 0.3333, 0.5, 0.4824], ["C", 0.5, 0.8333, 0.4824], ["C", 0.5, 0.3333, 0.4824], ["C", 0.6667, 0.6667, 0.4824], ["C", 0.8333, 0.0, 0.4824], ["C", 0.6667, 0.1667, 0.4824], ["C", 0.8333, 0.5, 0.4824], ["C", 0.0, 0.8333, 0.4824], ["C", 0.0, 0.3333, 0.4824], ["Si", 0.1667, 0.6667, 0.4405], ["Si", 0.3333, 0.0, 0.4405], ["Si", 0.1667, 0.1667, 0.4405], ["Si", 0.3333, 0.5, 0.4405], ["Si", 0.5, 0.8333, 0.4405], ["Si", 0.5, 0.3333, 0.4405], ["Si", 0.6667, 0.6667, 0.4405], ["Si", 0.8333, 0.0, 0.4405], ["Si", 0.6667, 0.1667, 0.4405], ["Si", 0.8333, 0.5, 0.4405], ["Si", 0.0, 0.8333, 0.4405], ["Si", 0.0, 0.3333, 0.4405], ["C", 1.0, 0.5, 0.4266], ["C", 0.1667, 0.8333, 0.4266], ["C", 0.0, 0.0, 0.4266], ["C", 0.1667, 0.3333, 0.4266], ["C", 0.3333, 0.6667, 0.4266], ["C", 0.3333, 0.1667, 0.4266], ["C", 0.5, 0.5, 0.4266], ["C", 0.6667, 0.8333, 0.4266], ["C", 0.5, 1.0, 0.4266], ["C", 0.6667, 0.3333, 0.4266], ["C", 0.8333, 0.6667, 0.4266], ["C", 0.8333, 0.1667, 0.4266], ["Si", 1.0, 0.5, 0.3846], ["Si", 0.1667, 0.8333, 0.3846], ["Si", 0.0, 0.0, 0.3846], ["Si", 0.1667, 0.3333, 0.3846], ["Si", 0.3333, 0.6667, 0.3846], ["Si", 0.3333, 0.1667, 0.3846], ["Si", 0.5, 0.5, 0.3846], ["Si", 0.6667, 0.8333, 0.3846], ["Si", 0.5, 1.0, 0.3846], ["Si", 0.6667, 0.3333, 0.3846], ["Si", 0.8333, 0.6667, 0.3846], ["Si", 0.8333, 0.1667, 0.3846], ["C", 0.1667, 0.6667, 0.3706], ["C", 0.3333, 0.0, 0.3706], ["C", 0.1667, 0.1667, 0.3706], ["C", 0.3333, 0.5, 0.3706], ["C", 0.5, 0.8333, 0.3706], ["C", 0.5, 0.3333, 0.3706], ["C", 0.6667, 0.6667, 0.3706], ["C", 0.8333, 0.0, 0.3706], ["C", 0.6667, 0.1667, 0.3706], ["C", 0.8333, 0.5, 0.3706], ["C", 0.0, 0.8333, 0.3706], ["C", 0.0, 0.3333, 0.3706], ["H", 0.1667, 0.6667, 0.3469], ["H", 0.3333, 0.0, 0.3469], ["H", 0.1667, 0.1667, 0.3469], ["H", 0.3333, 0.5, 0.3469], ["H", 0.5, 0.8333, 0.3469], ["H", 0.5, 0.3333, 0.3469], ["H", 0.6667, 0.6667, 0.3469], ["H", 0.8333, 0.0, 0.3469], ["H", 0.6667, 0.1667, 0.3469], ["H", 0.8333, 0.5, 0.3469], ["H", 0.0, 0.8333, 0.3469], ["H", 0.0, 0.3333, 0.3469], ["Si", 0.0026, 0.5022, 0.9991], ["Si", 0.1717, 0.8478, 0.9975], ["Si", 0.9928, 0.9974, 0.001], ["Si", 0.1688, 0.3352, 0.0002], ["Si", 0.3369, 0.6765, 0.9964], ["Si", 0.3378, 0.1674, 0.0057], ["Si", 0.5024, 0.4984, 0.9995], ["Si", 0.6643, 0.8347, 0.9998], ["Si", 0.5041, 0.0039, 0.001], ["Si", 0.671, 0.333, 0.0003], ["Si", 0.8366, 0.6693, 0.9967], ["Si", 0.8327, 0.1649, 0.001], ["C", 0.168, 0.6728, 0.0116], ["C", 0.3375, 0.0017, 0.0155], ["C", 0.1661, 0.166, 0.0138], ["C", 0.3354, 0.5041, 0.0124], ["C", 0.4996, 0.8351, 0.0144], ["C", 0.5043, 0.3352, 0.0151], ["C", 0.6685, 0.6671, 0.0128], ["C", 0.8311, 0.9998, 0.0152], ["C", 0.6695, 0.1683, 0.015], ["C", 0.8367, 0.5031, 0.013], ["C", 0.0002, 0.8349, 0.0135], ["C", 0.002, 0.3351, 0.0138], ["Si", 0.167, 0.668, 0.0545], ["Si", 0.3337, 0.9995, 0.0567], ["Si", 0.1665, 0.1664, 0.0563], ["Si", 0.334, 0.5019, 0.055], ["Si", 0.4995, 0.833, 0.0556], ["Si", 0.5011, 0.3339, 0.0566], ["Si", 0.6674, 0.6669, 0.055], ["Si", 0.8324, 0.9994, 0.0563], ["Si", 0.6672, 0.1668, 0.0562], ["Si", 0.8345, 0.5014, 0.0552], ["Si", 0.9994, 0.8326, 0.0553], ["Si", 0.0004, 0.3342, 0.0557], ["C", 0.1667, 0.5, 0.0697], ["C", 0.3333, 0.8333, 0.0697], ["C", 0.1667, 1.0, 0.0697], ["C", 0.3333, 0.3333, 0.0697], ["C", 0.5, 0.6667, 0.0697], ["C", 0.5, 0.1667, 0.0697], ["C", 0.6667, 0.5, 0.0697], ["C", 0.8333, 0.8333, 0.0697], ["C", 0.6667, 1.0, 0.0697], ["C", 0.8333, 0.3333, 0.0697], ["C", 0.0, 0.6667, 0.0697], ["C", 0.0, 0.1667, 0.0697], ["Si", 0.1667, 0.5, 0.1117], ["Si", 0.3333, 0.8333, 0.1117], ["Si", 0.1667, 1.0, 0.1117], ["Si", 0.3333, 0.3333, 0.1117], ["Si", 0.5, 0.6667, 0.1117], ["Si", 0.5, 0.1667, 0.1117], ["Si", 0.6667, 0.5, 0.1117], ["Si", 0.8333, 0.8333, 0.1117], ["Si", 0.6667, 1.0, 0.1117], ["Si", 0.8333, 0.3333, 0.1117], ["Si", 0.0, 0.6667, 0.1117], ["Si", 0.0, 0.1667, 0.1117], ["C", 0.1667, 0.6667, 0.1257], ["C", 0.3333, 0.0, 0.1257], ["C", 0.1667, 0.1667, 0.1257], ["C", 0.3333, 0.5, 0.1257], ["C", 0.5, 0.8333, 0.1257], ["C", 0.5, 0.3333, 0.1257], ["C", 0.6667, 0.6667, 0.1257], ["C", 0.8333, 0.0, 0.1257], ["C", 0.6667, 0.1667, 0.1257], ["C", 0.8333, 0.5, 0.1257], ["C", 0.0, 0.8333, 0.1257], ["C", 0.0, 0.3333, 0.1257], ["Si", 0.1667, 0.6667, 0.1676], ["Si", 0.3333, 0.0, 0.1676], ["Si", 0.1667, 0.1667, 0.1676], ["Si", 0.3333, 0.5, 0.1676], ["Si", 0.5, 0.8333, 0.1676], ["Si", 0.5, 0.3333, 0.1676], ["Si", 0.6667, 0.6667, 0.1676], ["Si", 0.8333, 0.0, 0.1676], ["Si", 0.6667, 0.1667, 0.1676], ["Si", 0.8333, 0.5, 0.1676], ["Si", 0.0, 0.8333, 0.1676], ["Si", 0.0, 0.3333, 0.1676], ["C", 1.0, 0.5, 0.1815], ["C", 0.1667, 0.8333, 0.1815], ["C", 0.0, 0.0, 0.1815], ["C", 0.1667, 0.3333, 0.1815], ["C", 0.3333, 0.6667, 0.1815], ["C", 0.3333, 0.1667, 0.1815], ["C", 0.5, 0.5, 0.1815], ["C", 0.6667, 0.8333, 0.1815], ["C", 0.5, 1.0, 0.1815], ["C", 0.6667, 0.3333, 0.1815], ["C", 0.8333, 0.6667, 0.1815], ["C", 0.8333, 0.1667, 0.1815], ["Si", 1.0, 0.5, 0.2235], ["Si", 0.1667, 0.8333, 0.2235], ["Si", 0.0, 0.0, 0.2235], ["Si", 0.1667, 0.3333, 0.2235], ["Si", 0.3333, 0.6667, 0.2235], ["Si", 0.3333, 0.1667, 0.2235], ["Si", 0.5, 0.5, 0.2235], ["Si", 0.6667, 0.8333, 0.2235], ["Si", 0.5, 1.0, 0.2235], ["Si", 0.6667, 0.3333, 0.2235], ["Si", 0.8333, 0.6667, 0.2235], ["Si", 0.8333, 0.1667, 0.2235], ["C", 0.1667, 0.6667, 0.2375], ["C", 0.3333, 0.0, 0.2375], ["C", 0.1667, 0.1667, 0.2375], ["C", 0.3333, 0.5, 0.2375], ["C", 0.5, 0.8333, 0.2375], ["C", 0.5, 0.3333, 0.2375], ["C", 0.6667, 0.6667, 0.2375], ["C", 0.8333, 0.0, 0.2375], ["C", 0.6667, 0.1667, 0.2375], ["C", 0.8333, 0.5, 0.2375], ["C", 0.0, 0.8333, 0.2375], ["C", 0.0, 0.3333, 0.2375], ["H", 0.1667, 0.6667, 0.2612], ["H", 0.3333, 0.0, 0.2612], ["H", 0.1667, 0.1667, 0.2612], ["H", 0.3333, 0.5, 0.2612], ["H", 0.5, 0.8333, 0.2612], ["H", 0.5, 0.3333, 0.2612], ["H", 0.6667, 0.6667, 0.2612], ["H", 0.8333, 0.0, 0.2612], ["H", 0.6667, 0.1667, 0.2612], ["H", 0.8333, 0.5, 0.2612], ["H", 0.0, 0.8333, 0.2612], ["H", 0.0, 0.3333, 0.2612], ["O", 0.9804, 0.0014, 0.9648], ["O", 0.6213, 0.9278, 0.8455], ["Zr", 0.3603, 0.2856, 0.8092], ["O", 0.9641, 0.4023, 0.7055], ["N", 0.5899, 0.7975, 0.786], ["O", 0.4582, 0.5118, 0.8123], ["Zr", 0.8031, 0.2113, 0.7377], ["O", 0.6286, 0.6468, 0.9148], ["Zr", 0.4534, 0.1523, 0.8766], ["N", 0.1524, 0.3383, 0.6465], ["O", 0.9061, 0.1045, 0.7201], ["O", 0.2745, 0.9663, 0.866], ["N", 0.6303, 0.9752, 0.7307], ["Zr", 0.152, 0.5033, 0.6696], ["O", 0.927, 0.4383, 0.8316], ["O", 0.2927, 0.5086, 0.763], ["O", 0.2037, 0.8383, 0.6415], ["Zr", 0.331, 0.3466, 0.6685], ["N", 0.9966, 0.5269, 0.6472], ["N", 0.1157, 0.6551, 0.8775], ["N", 0.3479, 0.695, 0.9583], ["O", 0.839, 0.8477, 0.6976], ["O", 0.6716, 0.3295, 0.9649], ["Zr", 0.3819, 0.6521, 0.7966], ["La", 0.0713, 0.3996, 0.865], ["O", 0.3342, 0.9701, 0.6986], ["N", 0.7906, 0.56, 0.697], ["N", 0.5123, 0.015, 0.8975], ["O", 0.0689, 0.8173, 0.8234], ["O", 0.3203, 0.7747, 0.7695], ["Zr", 0.3277, 0.8005, 0.8695], ["O", 0.7532, 0.3673, 0.7593], ["Zr", 0.7209, 0.099, 0.8797], ["La", 0.2086, 0.1087, 0.9407], ["O", 0.0478, 0.6538, 0.7477], ["O", 0.506, 0.0114, 0.9652], ["O", 0.9107, 0.1361, 0.8481], ["Zr", 0.8171, 0.38, 0.6711], ["N", 0.0272, 0.9878, 0.6461], ["La", 0.3636, 0.5185, 0.9307], ["Zr", 0.5379, 0.9584, 0.7692], ["O", 0.7549, 0.5278, 0.8158], ["O", 0.3146, 0.6642, 0.8362], ["O", 0.3523, 0.2961, 0.762], ["Zr", 0.0043, 0.8943, 0.7888], ["N", 0.4399, 0.3135, 0.7061], ["Zr", 0.6829, 0.6491, 0.6748], ["Zr", 0.8156, 0.838, 0.9363], ["Zr", 0.9446, 0.632, 0.8472], ["O", 0.6628, 0.8332, 0.6481], ["Zr", 0.2411, 0.864, 0.7373], ["O", 0.638, 0.3296, 0.6452], ["O", 0.1395, 0.3352, 0.9081], ["O", 0.498, 0.4703, 0.964], ["La", 0.0454, 0.8171, 0.6736], ["O", 0.3225, 0.2304, 0.852], ["N", 0.844, 0.6771, 0.9583], ["N", 0.6664, 0.8485, 0.9623], ["N", 0.3375, 0.1791, 0.6469], ["La", 0.6726, 0.4553, 0.9268], ["O", 0.2346, 0.6911, 0.7058], ["O", 0.1641, 0.3224, 0.9639], ["O", 0.122, 0.9532, 0.7485], ["O", 0.8356, 0.1641, 0.9649], ["O", 0.3231, 0.6587, 0.6452], ["Zr", 0.681, 0.6499, 0.7954], ["O", 0.7364, 0.9372, 0.9031], ["Zr", 0.1339, 0.5176, 0.7371], ["O", 0.0261, 0.9346, 0.9086], ["O", 0.4317, 0.2581, 0.9107], ["La", 0.0633, 0.7092, 0.9297], ["La", 0.8948, 0.0679, 0.6677], ["O", 0.6399, 0.2226, 0.8512], ["Zr", 0.7839, 0.0015, 0.8144], ["N", 0.5024, 0.5138, 0.6481], ["La", 0.4676, 0.8364, 0.6809], ["Zr", 0.7639, 0.8795, 0.736], ["Zr", 0.4688, 0.157, 0.6749], ["La", 0.1131, 0.1878, 0.7487], ["O", 0.653, 0.233, 0.7081], ["N", 0.8654, 0.2967, 0.8997], ["N", 0.8193, 0.2172, 0.6468], ["Zr", 0.8286, 0.5732, 0.7399], ["O", 0.5198, 0.2557, 0.7983], ["O", 0.0014, 0.3307, 0.7592], ["O", 0.5037, 0.0175, 0.6461], ["O", 0.8296, 0.6799, 0.6427], ["O", 0.1488, 0.1159, 0.8029], ["La", 0.0813, 0.0127, 0.8588], ["Zr", 0.4271, 0.4848, 0.731], ["O", 0.5672, 0.6832, 0.7129], ["O", 0.8988, 0.0122, 0.7737], ["Zr", 0.9742, 0.3113, 0.9376], ["O", 0.0033, 0.4908, 0.9616], ["N", 0.242, 0.4306, 0.7063], ["Zr", 0.7309, 0.3163, 0.8107], ["N", 0.1863, 0.8934, 0.9609], ["N", 0.8329, 0.7478, 0.7618], ["O", 0.8284, 0.6414, 0.8794], ["O", 0.4167, 0.0514, 0.7552], ["La", 0.6395, 0.7322, 0.8696], ["O", 0.424, 0.7215, 0.8969], ["Zr", 0.5212, 0.8808, 0.9361], ["N", 0.7173, 0.1335, 0.7877], ["O", 0.6079, 0.4983, 0.7561], ["N", 0.8237, 0.8285, 0.8232], ["Zr", 0.5266, 0.27, 0.7459]]}, "structure_after_r2scan": {"lattice_angstrom": [[9.228, 5.328, 0.0], [-9.228, 5.328, 0.0], [0.0, 0.0, 45.066]], "sites_fractional": [["Si", 0.9982, 0.5034, 0.6084], ["Si", 0.1716, 0.833, 0.6062], ["Si", 0.0073, 0.9972, 0.6092], ["Si", 0.161, 0.3318, 0.6079], ["Si", 0.3298, 0.664, 0.6073], ["Si", 0.3308, 0.1661, 0.6079], ["Si", 0.4982, 0.5015, 0.6091], ["Si", 0.666, 0.8333, 0.6101], ["Si", 0.4983, 0.0012, 0.608], ["Si", 0.6586, 0.3314, 0.6078], ["Si", 0.8329, 0.6686, 0.6064], ["Si", 0.8289, 0.1771, 0.6095], ["C", 0.166, 0.6646, 0.5931], ["C", 0.3346, 0.0024, 0.5934], ["C", 0.1658, 0.1673, 0.594], ["C", 0.3314, 0.4991, 0.5943], ["C", 0.4991, 0.8333, 0.5955], ["C", 0.4968, 0.3349, 0.5941], ["C", 0.665, 0.6686, 0.5945], ["C", 0.8343, 0.0037, 0.5974], ["C", 0.6617, 0.1671, 0.5938], ["C", 0.8288, 0.4984, 0.5946], ["C", 0.0017, 0.8312, 0.5932], ["C", 0.9974, 0.3361, 0.594], ["Si", 0.1662, 0.6655, 0.5518], ["Si", 0.3339, 0.0009, 0.5519], ["Si", 0.1665, 0.1667, 0.5524], ["Si", 0.3329, 0.4995, 0.5524], ["Si", 0.5, 0.8333, 0.5527], ["Si", 0.4993, 0.3336, 0.5523], ["Si", 0.6659, 0.667, 0.5524], ["Si", 0.8338, 0.001, 0.5537], ["Si", 0.6657, 0.1667, 0.5522], ["Si", 0.8325, 0.4992, 0.5523], ["Si", 0.0004, 0.8331, 0.5519], ["Si", 0.9995, 0.3338, 0.5524], ["C", 0.1667, 0.5, 0.5384], ["C", 0.3333, 0.8333, 0.5384], ["C", 0.1667, 1.0, 0.5384], ["C", 0.3333, 0.3333, 0.5384], ["C", 0.5, 0.6667, 0.5384], ["C", 0.5, 0.1667, 0.5384], ["C", 0.6667, 0.5, 0.5384], ["C", 0.8333, 0.8333, 0.5384], ["C", 0.6667, 1.0, 0.5384], ["C", 0.8333, 0.3333, 0.5384], ["C", 0.0, 0.6667, 0.5384], ["C", 0.0, 0.1667, 0.5384], ["Si", 0.1667, 0.5, 0.4963], ["Si", 0.3333, 0.8333, 0.4963], ["Si", 0.1667, 1.0, 0.4963], ["Si", 0.3333, 0.3333, 0.4963], ["Si", 0.5, 0.6667, 0.4963], ["Si", 0.5, 0.1667, 0.4963], ["Si", 0.6667, 0.5, 0.4963], ["Si", 0.8333, 0.8333, 0.4963], ["Si", 0.6667, 1.0, 0.4963], ["Si", 0.8333, 0.3333, 0.4963], ["Si", 0.0, 0.6667, 0.4963], ["Si", 0.0, 0.1667, 0.4963], ["C", 0.1667, 0.6667, 0.4824], ["C", 0.3333, 0.0, 0.4824], ["C", 0.1667, 0.1667, 0.4824], ["C", 0.3333, 0.5, 0.4824], ["C", 0.5, 0.8333, 0.4824], ["C", 0.5, 0.3333, 0.4824], ["C", 0.6667, 0.6667, 0.4824], ["C", 0.8333, 0.0, 0.4824], ["C", 0.6667, 0.1667, 0.4824], ["C", 0.8333, 0.5, 0.4824], ["C", 0.0, 0.8333, 0.4824], ["C", 0.0, 0.3333, 0.4824], ["Si", 0.1667, 0.6667, 0.4405], ["Si", 0.3333, 0.0, 0.4405], ["Si", 0.1667, 0.1667, 0.4405], ["Si", 0.3333, 0.5, 0.4405], ["Si", 0.5, 0.8333, 0.4405], ["Si", 0.5, 0.3333, 0.4405], ["Si", 0.6667, 0.6667, 0.4405], ["Si", 0.8333, 0.0, 0.4405], ["Si", 0.6667, 0.1667, 0.4405], ["Si", 0.8333, 0.5, 0.4405], ["Si", 0.0, 0.8333, 0.4405], ["Si", 0.0, 0.3333, 0.4405], ["C", 1.0, 0.5, 0.4266], ["C", 0.1667, 0.8333, 0.4266], ["C", 0.0, 0.0, 0.4266], ["C", 0.1667, 0.3333, 0.4266], ["C", 0.3333, 0.6667, 0.4266], ["C", 0.3333, 0.1667, 0.4266], ["C", 0.5, 0.5, 0.4266], ["C", 0.6667, 0.8333, 0.4266], ["C", 0.5, 1.0, 0.4266], ["C", 0.6667, 0.3333, 0.4266], ["C", 0.8333, 0.6667, 0.4266], ["C", 0.8333, 0.1667, 0.4266], ["Si", 1.0, 0.5, 0.3846], ["Si", 0.1667, 0.8333, 0.3846], ["Si", 0.0, 0.0, 0.3846], ["Si", 0.1667, 0.3333, 0.3846], ["Si", 0.3333, 0.6667, 0.3846], ["Si", 0.3333, 0.1667, 0.3846], ["Si", 0.5, 0.5, 0.3846], ["Si", 0.6667, 0.8333, 0.3846], ["Si", 0.5, 1.0, 0.3846], ["Si", 0.6667, 0.3333, 0.3846], ["Si", 0.8333, 0.6667, 0.3846], ["Si", 0.8333, 0.1667, 0.3846], ["C", 0.1667, 0.6667, 0.3706], ["C", 0.3333, 0.0, 0.3706], ["C", 0.1667, 0.1667, 0.3706], ["C", 0.3333, 0.5, 0.3706], ["C", 0.5, 0.8333, 0.3706], ["C", 0.5, 0.3333, 0.3706], ["C", 0.6667, 0.6667, 0.3706], ["C", 0.8333, 0.0, 0.3706], ["C", 0.6667, 0.1667, 0.3706], ["C", 0.8333, 0.5, 0.3706], ["C", 0.0, 0.8333, 0.3706], ["C", 0.0, 0.3333, 0.3706], ["H", 0.1667, 0.6667, 0.3469], ["H", 0.3333, 0.0, 0.3469], ["H", 0.1667, 0.1667, 0.3469], ["H", 0.3333, 0.5, 0.3469], ["H", 0.5, 0.8333, 0.3469], ["H", 0.5, 0.3333, 0.3469], ["H", 0.6667, 0.6667, 0.3469], ["H", 0.8333, 0.0, 0.3469], ["H", 0.6667, 0.1667, 0.3469], ["H", 0.8333, 0.5, 0.3469], ["H", 0.0, 0.8333, 0.3469], ["H", 0.0, 0.3333, 0.3469], ["Si", 0.0001, 0.4975, 0.9984], ["Si", 0.1698, 0.8444, 0.9975], ["Si", 0.9914, 0.9933, 0.0003], ["Si", 0.1679, 0.3335, 0.0002], ["Si", 0.3341, 0.6723, 0.9963], ["Si", 0.3375, 0.1662, 0.0099], ["Si", 0.5013, 0.4953, 0.9996], ["Si", 0.6639, 0.8317, 0.9993], ["Si", 0.5045, 0.002, 0.001], ["Si", 0.6701, 0.3291, 0.0006], ["Si", 0.8359, 0.6653, 0.9965], ["Si", 0.8323, 0.1626, 0.0007], ["C", 0.1659, 0.6694, 0.0112], ["C", 0.3371, 0.9998, 0.0153], ["C", 0.1659, 0.1635, 0.0131], ["C", 0.3349, 0.5018, 0.0123], ["C", 0.4988, 0.8323, 0.014], ["C", 0.5038, 0.3329, 0.0154], ["C", 0.6676, 0.6644, 0.0125], ["C", 0.831, 0.9974, 0.0147], ["C", 0.6692, 0.1654, 0.0151], ["C", 0.8355, 0.4997, 0.0129], ["C", 0.9992, 0.8323, 0.0134], ["C", 0.0011, 0.3324, 0.0137], ["Si", 0.166, 0.6671, 0.0544], ["Si", 0.3339, 0.9987, 0.0571], ["Si", 0.1656, 0.1657, 0.0568], ["Si", 0.3338, 0.5019, 0.0549], ["Si", 0.4998, 0.8326, 0.0555], ["Si", 0.5017, 0.334, 0.0572], ["Si", 0.6672, 0.6667, 0.0549], ["Si", 0.8319, 0.9985, 0.056], ["Si", 0.6677, 0.1662, 0.0562], ["Si", 0.8346, 0.5007, 0.0551], ["Si", 0.9987, 0.8317, 0.0551], ["Si", 0.0001, 0.3341, 0.0556], ["C", 0.1667, 0.5, 0.0697], ["C", 0.3333, 0.8333, 0.0697], ["C", 0.1667, 1.0, 0.0697], ["C", 0.3333, 0.3333, 0.0697], ["C", 0.5, 0.6667, 0.0697], ["C", 0.5, 0.1667, 0.0697], ["C", 0.6667, 0.5, 0.0697], ["C", 0.8333, 0.8333, 0.0697], ["C", 0.6667, 1.0, 0.0697], ["C", 0.8333, 0.3333, 0.0697], ["C", 0.0, 0.6667, 0.0697], ["C", 0.0, 0.1667, 0.0697], ["Si", 0.1667, 0.5, 0.1117], ["Si", 0.3333, 0.8333, 0.1117], ["Si", 0.1667, 1.0, 0.1117], ["Si", 0.3333, 0.3333, 0.1117], ["Si", 0.5, 0.6667, 0.1117], ["Si", 0.5, 0.1667, 0.1117], ["Si", 0.6667, 0.5, 0.1117], ["Si", 0.8333, 0.8333, 0.1117], ["Si", 0.6667, 1.0, 0.1117], ["Si", 0.8333, 0.3333, 0.1117], ["Si", 0.0, 0.6667, 0.1117], ["Si", 0.0, 0.1667, 0.1117], ["C", 0.1667, 0.6667, 0.1257], ["C", 0.3333, 0.0, 0.1257], ["C", 0.1667, 0.1667, 0.1257], ["C", 0.3333, 0.5, 0.1257], ["C", 0.5, 0.8333, 0.1257], ["C", 0.5, 0.3333, 0.1257], ["C", 0.6667, 0.6667, 0.1257], ["C", 0.8333, 0.0, 0.1257], ["C", 0.6667, 0.1667, 0.1257], ["C", 0.8333, 0.5, 0.1257], ["C", 0.0, 0.8333, 0.1257], ["C", 0.0, 0.3333, 0.1257], ["Si", 0.1667, 0.6667, 0.1676], ["Si", 0.3333, 0.0, 0.1676], ["Si", 0.1667, 0.1667, 0.1676], ["Si", 0.3333, 0.5, 0.1676], ["Si", 0.5, 0.8333, 0.1676], ["Si", 0.5, 0.3333, 0.1676], ["Si", 0.6667, 0.6667, 0.1676], ["Si", 0.8333, 0.0, 0.1676], ["Si", 0.6667, 0.1667, 0.1676], ["Si", 0.8333, 0.5, 0.1676], ["Si", 0.0, 0.8333, 0.1676], ["Si", 0.0, 0.3333, 0.1676], ["C", 1.0, 0.5, 0.1815], ["C", 0.1667, 0.8333, 0.1815], ["C", 0.0, 0.0, 0.1815], ["C", 0.1667, 0.3333, 0.1815], ["C", 0.3333, 0.6667, 0.1815], ["C", 0.3333, 0.1667, 0.1815], ["C", 0.5, 0.5, 0.1815], ["C", 0.6667, 0.8333, 0.1815], ["C", 0.5, 1.0, 0.1815], ["C", 0.6667, 0.3333, 0.1815], ["C", 0.8333, 0.6667, 0.1815], ["C", 0.8333, 0.1667, 0.1815], ["Si", 1.0, 0.5, 0.2235], ["Si", 0.1667, 0.8333, 0.2235], ["Si", 0.0, 0.0, 0.2235], ["Si", 0.1667, 0.3333, 0.2235], ["Si", 0.3333, 0.6667, 0.2235], ["Si", 0.3333, 0.1667, 0.2235], ["Si", 0.5, 0.5, 0.2235], ["Si", 0.6667, 0.8333, 0.2235], ["Si", 0.5, 1.0, 0.2235], ["Si", 0.6667, 0.3333, 0.2235], ["Si", 0.8333, 0.6667, 0.2235], ["Si", 0.8333, 0.1667, 0.2235], ["C", 0.1667, 0.6667, 0.2375], ["C", 0.3333, 0.0, 0.2375], ["C", 0.1667, 0.1667, 0.2375], ["C", 0.3333, 0.5, 0.2375], ["C", 0.5, 0.8333, 0.2375], ["C", 0.5, 0.3333, 0.2375], ["C", 0.6667, 0.6667, 0.2375], ["C", 0.8333, 0.0, 0.2375], ["C", 0.6667, 0.1667, 0.2375], ["C", 0.8333, 0.5, 0.2375], ["C", 0.0, 0.8333, 0.2375], ["C", 0.0, 0.3333, 0.2375], ["H", 0.1667, 0.6667, 0.2612], ["H", 0.3333, 0.0, 0.2612], ["H", 0.1667, 0.1667, 0.2612], ["H", 0.3333, 0.5, 0.2612], ["H", 0.5, 0.8333, 0.2612], ["H", 0.5, 0.3333, 0.2612], ["H", 0.6667, 0.6667, 0.2612], ["H", 0.8333, 0.0, 0.2612], ["H", 0.6667, 0.1667, 0.2612], ["H", 0.8333, 0.5, 0.2612], ["H", 0.0, 0.8333, 0.2612], ["H", 0.0, 0.3333, 0.2612], ["O", 0.9788, 0.9949, 0.9638], ["O", 0.6248, 0.9031, 0.8443], ["Zr", 0.3623, 0.2575, 0.809], ["O", 0.962, 0.3872, 0.7062], ["N", 0.5899, 0.7641, 0.7838], ["O", 0.4607, 0.4846, 0.8127], ["Zr", 0.8027, 0.1879, 0.7379], ["O", 0.6274, 0.6303, 0.9149], ["Zr", 0.4562, 0.1275, 0.8765], ["N", 0.1556, 0.3351, 0.6464], ["O", 0.9085, 0.0828, 0.7211], ["O", 0.2788, 0.9397, 0.8652], ["N", 0.6305, 0.95, 0.7298], ["Zr", 0.1552, 0.5003, 0.6697], ["O", 0.928, 0.4098, 0.8307], ["O", 0.2845, 0.4666, 0.765], ["O", 0.1953, 0.8304, 0.6414], ["Zr", 0.3268, 0.3323, 0.6682], ["N", 0.9969, 0.5147, 0.6471], ["N", 0.1111, 0.6252, 0.8776], ["N", 0.3404, 0.6864, 0.9581], ["O", 0.8344, 0.8306, 0.6964], ["O", 0.666, 0.3188, 0.9654], ["Zr", 0.3812, 0.62, 0.7963], ["La", 0.0739, 0.3716, 0.8639], ["O", 0.3377, 0.9573, 0.6983], ["N", 0.7904, 0.5413, 0.6967], ["N", 0.5186, 0.9943, 0.8975], ["O", 0.0674, 0.7825, 0.8222], ["O", 0.3178, 0.7357, 0.7673], ["Zr", 0.32, 0.7681, 0.8687], ["O", 0.7517, 0.3393, 0.7597], ["Zr", 0.7241, 0.0736, 0.8786], ["La", 0.2084, 0.1005, 0.9391], ["O", 0.05, 0.6349, 0.7472], ["O", 0.5046, 0.0063, 0.9651], ["O", 0.9181, 0.1138, 0.846], ["Zr", 0.8202, 0.3692, 0.6711], ["N", 0.0252, 0.9847, 0.6463], ["La", 0.3636, 0.508, 0.9311], ["Zr", 0.5387, 0.9264, 0.7687], ["O", 0.754, 0.4978, 0.816], ["O", 0.3141, 0.6322, 0.8362], ["O", 0.3523, 0.2641, 0.7615], ["Zr", 0.0081, 0.8646, 0.7874], ["N", 0.4411, 0.2993, 0.7054], ["Zr", 0.6812, 0.6288, 0.6746], ["Zr", 0.8145, 0.8285, 0.9361], ["Zr", 0.9401, 0.6002, 0.8469], ["O", 0.6603, 0.8256, 0.6476], ["Zr", 0.2439, 0.8418, 0.7362], ["O", 0.6412, 0.3223, 0.6451], ["O", 0.1455, 0.3189, 0.9081], ["O", 0.4951, 0.4595, 0.9644], ["La", 0.0473, 0.8172, 0.6743], ["O", 0.3221, 0.201, 0.8514], ["N", 0.8448, 0.6698, 0.9579], ["N", 0.6646, 0.8398, 0.9613], ["N", 0.338, 0.169, 0.6464], ["La", 0.6755, 0.4438, 0.9268], ["O", 0.2358, 0.6755, 0.7051], ["O", 0.1625, 0.318, 0.9639], ["O", 0.1196, 0.9274, 0.746], ["O", 0.8347, 0.1596, 0.9645], ["O", 0.3224, 0.6548, 0.6447], ["Zr", 0.6828, 0.6212, 0.7951], ["O", 0.7562, 0.918, 0.8994], ["Zr", 0.1402, 0.4996, 0.7381], ["O", 0.0391, 0.9234, 0.9083], ["O", 0.4389, 0.241, 0.9097], ["La", 0.068, 0.7052, 0.9302], ["La", 0.8916, 0.0585, 0.6685], ["O", 0.6397, 0.1922, 0.8504], ["Zr", 0.7883, 0.9743, 0.8137], ["N", 0.4985, 0.5021, 0.6479], ["La", 0.475, 0.8253, 0.6805], ["Zr", 0.7639, 0.8527, 0.7358], ["Zr", 0.4701, 0.1438, 0.6735], ["La", 0.1117, 0.1687, 0.7509], ["O", 0.6492, 0.2102, 0.7085], ["N", 0.8682, 0.2717, 0.8986], ["N", 0.8184, 0.2052, 0.6468], ["Zr", 0.8305, 0.5447, 0.7394], ["O", 0.5206, 0.2275, 0.7978], ["O", 0.0005, 0.3117, 0.7593], ["O", 0.5005, 0.0052, 0.6452], ["O", 0.832, 0.6744, 0.6428], ["O", 0.1506, 0.0838, 0.8024], ["La", 0.0802, 0.9809, 0.8577], ["Zr", 0.4278, 0.4596, 0.7314], ["O", 0.5682, 0.6587, 0.7127], ["O", 0.9004, 0.9814, 0.7735], ["Zr", 0.9765, 0.3017, 0.9371], ["O", 0.999, 0.4827, 0.9608], ["N", 0.2443, 0.4196, 0.7068], ["Zr", 0.7321, 0.2871, 0.8099], ["N", 0.189, 0.8928, 0.961], ["N", 0.8326, 0.7185, 0.7611], ["O", 0.8272, 0.6177, 0.8791], ["O", 0.4162, 0.0206, 0.7562], ["La", 0.6361, 0.7047, 0.8688], ["O", 0.4236, 0.7023, 0.897], ["Zr", 0.5119, 0.8686, 0.9373], ["N", 0.7186, 0.1037, 0.7862], ["O", 0.6079, 0.4691, 0.7559], ["N", 0.8268, 0.8019, 0.8225], ["Zr", 0.5243, 0.2411, 0.7457]]}, "definitions": "The barrier for holes is the channel's valence edge less the insulator's, and that for electrons is the insulator's conduction edge less the channel's. By our own rule, the glass's valence edge passes over one filled level for every 20 anions, which in oxides usually puts it 0.2 to 0.7 eV under the highest, and with nitrogen can put it further. Its conduction edge passes over up to as many empty levels that are spread over fewer than ten atoms.", "run_times": ["r²SCAN and HSE06 on the channel's crystal (8 atoms): 8 s on 16 vCPUs (Intel Xeon).", "melt, quench and vibrations of the glass with PET-MAD, 6 runs (97 atoms): 1,765 to 2,330 s each on 4 vCPUs (AMD EPYC).", "r²SCAN relaxation of the glass in the DFT code, 6 runs (97 atoms): 179 to 598 s each on 16 vCPUs (AMD EPYC).", "levels of the glass in the DFT code, once with HSE06 and twice with dielectric-dependent PBE0, 6 runs (97 atoms): 242 to 508 s each on 16 vCPUs (AMD EPYC, Intel Xeon).", "melt and quench of the insulator on the channel with PET-MAD, 10 runs (275 atoms): 954 to 1,276 s each on 16 vCPUs (AMD EPYC).", "r²SCAN relaxation of the stack in the DFT code, 10 runs (371 atoms): 289 to 751 s each on 16 vCPUs (Intel Xeon)."]}